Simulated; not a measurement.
{"formula": "K3NS2O6·H2O", "space_group": "P-1", "property": "surface energy and band edges", "of": {"face": "(0 0 1)", "termination": "H, with KO at 0.43 Å beneath it as cut"}, "method": {"name": "r²SCAN on a slab, with HSE06 for the band edges that are marked so", "program": "dft", "known_error": "In our tests on ten faces, ionisation energies were on average 0.4 eV off in HSE06 and 0.8 in r²SCAN, and up to 1.1 and 1.7 too low (MgO), and seven faces' affinities 0.3 and 0.4 eV off on average, and up to 0.9 and 1.2; the surface energy is untested."}, "notes": ["The band edges are the crystal's own, and leave out the face's states in the gap.", "The cut breaks 15.5 K–O (2.65 to 2.96 Å) bonds per nm², besides 3.9 H···O (1.93 Å) hydrogen bonds, for the two new faces together.", "The slab is bare and stoichiometric. A learned potential (PET-OMat) chose its cut and starting positions, from which r²SCAN relaxed it, with its middle held. A reconstruction may have been missed.", "The remaining notes are on the crystal's structure and ground state.", "The gap in r²SCAN is typically 20 to 30% too narrow, by our tests."], "caution": "Some of these results are doubtful; see the notes after them.", "values": {"surface_energy_J_per_m2": 0.25, "ionisation_energy_eV": 6.12, "electron_affinity_eV": 0.61, "ionisation_energy_hse06_eV": 6.88, "electron_affinity_hse06_eV": 0.33, "filled_surface_states_above_valence_top_eV": 0.19, "tensile_surface_stress_averaged_over_directions_N_per_m": -0.1, "outer_atoms_move_out_from_slab_middle_A": {"H": -0.42}}, "structure": {"cell": {"a": 6.727, "b": 7.881, "c": 8.194, "alpha": 98.49, "beta": 91.01, "gamma": 103.4}, "sites": [["K", "2i", 0.1692, 0.169, 0.4255], ["K", "2i", 0.1839, 0.5537, 0.7601], ["K", "2i", 0.2965, 0.1516, 0.9342], ["N", "2i", 0.2525, 0.6229, 0.1243], ["H", "2i", 0.2719, 0.7962, 0.5253], ["H", "2i", 0.4048, 0.9503, 0.6507], ["S", "2i", 0.1842, 0.8066, 0.1475], ["S", "2i", 0.3547, 0.5611, 0.2777], ["O", "2i", 0.0239, 0.808, 0.2686], ["O", "2i", 0.103, 0.8163, 0.9823], ["O", "2i", 0.2162, 0.5541, 0.4167], ["O", "2i", 0.2652, 0.897, 0.6075], ["O", "2i", 0.3609, 0.9587, 0.1999], ["O", "2i", 0.3805, 0.3838, 0.2141], ["O", "2i", 0.4458, 0.317, 0.6698]], "relaxed_in": "r²SCAN", "starting_structure": "a measured one from the Crystallography Open Database", "slab": {"atoms": 90, "thickness_A": 24.3, "surface_cell": {"a": 6.73, "b": 7.88, "gamma": 103.4}}}, "ground_state": {"method": "r²SCAN", "program": "dft", "energy_above_hull_meV_per_atom": 92, "magnetic_order": "none"}, "notes_on_the_results": {"notes": ["Relaxing moves H atoms by up to 2.0 Å, so the values are of a face that has rearranged, and may no longer end as it was cut."]}, "run_times": {"this_property": ["The learned potential PET-OMat, first guess at the structure, which DFT may not use (30 atoms): 14 s on 4 vCPUs (AMD EPYC).", "The learned potential PET-OMat, screening and relaxations of candidate slabs, 4 runs: from 4.3 min (at most 128 atoms, 1 face) to 18 min (at most 128 atoms, 14 faces) on 16 vCPUs, summing to 37 min.", "r²SCAN relaxation in a fixed cell, 6 runs (cell with vacuum): from 37 s (60 atoms, 6 k-points, 6 steps) to 1.8 min (90 atoms, 9 k-points, 9 steps) on 16 vCPUs (Intel Xeon), summing to 6.2 min.", "r²SCAN single point, 12 runs: from 9 s (30 atoms, 24 k-points) to 38 s (90 atoms, 6 k-points, cell with vacuum) on 16 vCPUs (Intel Xeon), summing to 4.0 min.", "r²SCAN single point with band energies, 3 runs (90 atoms, cell with vacuum): from 93 s (6 k-points, bands at 17 k-points) to 2.0 min (9 k-points, bands at 20 k-points) on 16 vCPUs (Intel Xeon), summing to 5.3 min.", "r²SCAN single point with band energies, 2 runs (30 atoms, 18 k-points, bands at 1 k-point): 15 s each on 4 vCPUs (Intel Xeon).", "HSE06 single point with band energies (30 atoms, 18 k-points, bands at 1 k-point): 28 s on 16 vCPUs (Intel Xeon).", "HSE06 single point, 3 runs (60 atoms, 4 k-points, cell with vacuum): 53 to 64 s each on 16 vCPUs (Intel Xeon), summing to 3.0 min.", "Together these used 15 vCPU-hours.", "These runs were for 3 cuts of its faces together."]}}